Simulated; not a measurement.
{"material": "amorphous SiO₂/largely crystalline HfO₂ with an oxide layer of 50% P and 50% U", "family": "dipole layers between amorphous silica and largely crystalline hafnia", "design": {"dopant": "U", "codopant": "P", "share": 50}, "added_cations_1e14_per_cm2": {"P": 3.63, "U": 3.63}, "method": "Learned potentials made this structure. NEP89 quenched the two films, and PET-MAD relaxed them, and then, with every mass set to 25 u, melted the middle of the stack at 5000 K, held it at 3200 K for 4.5 ps, cooled it to 1400 K in 9 ps and then to 100 K, and relaxed it. r²SCAN at 500 eV (PAW, Γ point, dipole correction) then relaxed it for up to 12 steps, towards 0.12 eV/Å. Atoms tagged 0 stayed where the potentials put them, and those tagged 2 moved as one body. The undoped stacks' and crystalline oxides' values were calculated beforehand in the DFT code, with the same PAW files. A threshold shift is the vacuum step of a blank, which is the same stack with a layer of HfO₂, less this stack's. In trials with P alone, no chain of bonds joined the silica to the hafnia in 3 of 16 cells. The shift of such a cell is that of two separate faces with the oxide between them, and not of a bonded gate stack.", "check_against_measurements": "This method missed its check: for six elements, differences between mean shifts were 0.32 V off, where 0.25 was allowed and predicting no change gives 0.44. That supports a large change's direction, and not its size. The other quantities are unchecked. No measured shift was compared for P. No measured shift was compared for U.", "limits": "There is no silicon channel, gate metal or fixed charge, and the layer was put at the interface by hand. The potentials have no explicit long-range electrostatics. PET-MAD's energies favour large dipoles more than r²SCAN's do, so it probably exaggerates differences between layers. The slab's free faces can set its gap. The melt's height is fixed by an assumed volume for each oxide, which the added thickness mostly repeats.", "note": "This is one small glass. Its step scatters from glass to glass by 0.6 to 1.2 V, depending on the layer, so only the mean of many is a prediction. A state's shares are as the DFT code divides it among the atoms, and another division would give other shares.", "zero_of_the_shifts": "The blank only adds HfO₂ to HfO₂, which should shift nothing, yet its vacuum step lies 0.26 ± 0.05 V from that of the stack with no layer, for an unknown cause. So the zero of these shifts is unsure by about that much, and those from the blank were mostly more negative than the measured ones.", "threshold_shift_of_all_cells_V": {"mean": -0.467, "standard_error": 0.073, "cells": 119, "mean_from_the_stack_with_no_layer": -0.19}, "r2SCAN": {"vacuum_step_hafnia_less_silica_eV": -0.408, "slab_gap_eV": 1.31, "highest_filled_state_shares": {"Si": 0.0, "O": 0.95, "Hf": 0.05, "U": 0.0, "P": 0.0}, "lowest_empty_state_shares": {"Si": 0.0, "O": 0.11, "Hf": 0.01, "U": 0.88, "P": 0.0}, "threshold_shift_V": -1.444, "largest_force_left_eV_per_angstrom": 0.257, "dopants": {"P": {"effective_coordination_number": 3.97, "oxygen_bond_angstrom": 1.532, "share_of_its_oxygens_on_Si": 0.19, "share_of_its_oxygens_on_Hf": 0.56}, "U": {"effective_coordination_number": 3.66, "oxygen_bond_angstrom": 1.956, "share_of_its_oxygens_on_Si": 0.16, "share_of_its_oxygens_on_Hf": 0.47}}, "Si_O_Si_bridges": 45, "oxygens_on_one_Si": 6, "O_O_bonds": 0}, "structure_from_the_learned_potentials": {"cell_angstrom": [10.5, 10.5, 30.0], "elements": "Si Si Si O O O O O Si O O O O O O O O O Si O Si O O O Si O O O O O Si O Si O O Si Si O Si Si Si O O O Si O O O Si O O Si O Si Si O O O O O O O O Si O O O Si Si O Si Si Hf O O Hf Hf O Hf O O O O O O Hf O Hf O Hf Hf O O Hf Hf O O O O Hf O O Hf O O O O Hf Hf Hf O Hf O O O O O Hf O O O O O Hf O Hf Hf O Hf O O O Hf O Hf O O O O O Hf O O O O O O U P O O U O P O O O P P O O O U O O O O O O O O O U O", "tags": "101000110010010110110100101010110101100011110110011011010001100101011000122122212221121222221212122211121121112211112121112121221111222221211121111111111111111111111111111111", "positions_angstrom": [[4.995, 8.056, 11.26], [5.356, 6.507, 5.735], [5.509, 1.66, 9.032], [4.18, 5.397, 5.574], [1.628, 4.806, 5.502], [1.114, 8.47, 7.669], [4.714, 2.67, 9.966], [4.613, 9.085, 15.598], [8.049, 5.33, 5.946], [6.78, 2.412, 8.399], [9.596, 9.286, 12.691], [6.089, 2.103, 5.882], [2.906, 4.525, 7.798], [0.398, 0.93, 18.807], [0.042, 10.028, 5.87], [2.896, 1.522, 12.183], [4.512, 3.757, 12.187], [6.75, 5.894, 5.141], [3.112, 5.571, 9.07], [5.708, 9.391, 11.832], [1.043, 8.726, 6.076], [5.485, 7.899, 9.7], [2.514, 9.02, 5.517], [9.442, 9.755, 8.203], [10.446, 1.642, 9.442], [4.476, 9.098, 7.421], [3.375, 8.156, 11.153], [7.927, 3.803, 6.455], [7.053, 9.273, 19.951], [8.487, 1.21, 6.652], [8.499, 3.905, 10.562], [1.263, 2.177, 10.225], [0.017, 8.71, 8.826], [6.866, 3.994, 10.772], [3.513, 2.834, 5.861], [1.403, 2.033, 11.851], [9.544, 0.14, 11.853], [0.571, 7.324, 5.416], [4.574, 1.642, 6.234], [4.758, 7.742, 8.255], [4.248, 2.237, 12.747], [10.036, 0.267, 10.274], [6.089, 0.449, 9.902], [5.586, 1.403, 12.366], [0.358, 5.767, 5.855], [9.172, 2.617, 9.777], [1.025, 8.651, 10.133], [5.62, 6.753, 7.317], [9.351, 6.058, 8.381], [1.96, 6.014, 10.186], [8.919, 5.088, 9.571], [4.083, 9.208, 5.84], [4.464, 5.187, 9.929], [10.381, 4.067, 13.159], [9.804, 0.37, 7.074], [9.589, 7.44, 9.133], [4.896, 7.964, 5.115], [0.142, 5.61, 7.476], [4.504, 1.344, 7.839], [0.958, 7.449, 14.915], [5.333, 7.013, 12.464], [0.369, 1.413, 7.778], [4.37, 0.25, 5.416], [5.218, 3.992, 10.744], [9.456, 5.36, 5.12], [9.199, 4.036, 12.046], [3.315, 7.041, 8.421], [1.912, 7.528, 10.887], [6.384, 0.307, 11.497], [8.207, 6.273, 7.267], [3.06, 4.377, 6.174], [7.349, 2.369, 6.863], [7.567, 6.038, 17.422], [9.955, 5.306, 24.828], [6.458, 8.113, 24.884], [4.689, 10.367, 20.624], [1.208, 9.264, 24.453], [9.957, 0.056, 24.829], [8.206, 4.014, 24.457], [2.241, 5.414, 16.576], [1.207, 7.794, 23.062], [1.205, 5.27, 22.87], [2.956, 5.307, 24.824], [9.798, 4.16, 20.885], [4.754, 2.963, 19.543], [2.957, 1.431, 23.354], [10.061, 6.613, 21.233], [8.209, 9.263, 24.457], [6.454, 2.864, 24.885], [6.456, 1.427, 23.359], [1.206, 4.014, 24.452], [8.204, 2.543, 23.071], [6.885, 4.196, 16.945], [2.958, 6.681, 23.354], [8.255, 0.353, 20.68], [4.715, 0.02, 22.871], [4.523, 8.428, 20.412], [2.958, 8.117, 24.879], [4.712, 5.271, 22.872], [4.707, 4.014, 24.454], [3.687, 5.996, 18.521], [0.751, 6.129, 18.979], [1.135, 0.303, 20.704], [8.207, 7.794, 23.068], [8.129, 1.84, 19.275], [4.204, 2.247, 14.353], [8.206, 5.267, 22.874], [0.701, 6.608, 16.99], [8.186, 5.528, 20.72], [1.163, 5.046, 20.713], [4.709, 7.795, 23.066], [9.954, 1.428, 23.357], [2.893, 6.156, 21.175], [7.945, 2.297, 15.415], [2.158, 0.094, 16.675], [6.984, 3.871, 20.925], [8.206, 0.018, 22.874], [0.258, 10.357, 17.127], [6.456, 5.304, 24.831], [1.782, 9.048, 20.157], [4.252, 4.03, 16.944], [6.222, 5.618, 19.041], [1.205, 0.02, 22.87], [9.96, 2.904, 19.256], [9.96, 8.116, 24.88], [4.093, 0.092, 16.795], [4.71, 9.264, 24.455], [1.204, 2.543, 23.063], [0.187, 7.991, 19.829], [6.888, 8.747, 14.129], [6.365, 0.968, 21.186], [9.957, 1.5, 21.184], [6.458, 6.678, 23.358], [4.707, 2.545, 23.065], [9.956, 6.679, 23.356], [6.457, 0.054, 24.833], [2.958, 0.057, 24.823], [6.522, 6.607, 21.304], [2.955, 2.867, 24.878], [8.561, 7.344, 19.165], [4.703, 6.537, 20.321], [3.006, 0.931, 21.155], [9.957, 2.866, 24.882], [6.009, 4.563, 14.354], [9.457, 9.104, 15.647], [9.77, 3.106, 17.086], [0.144, 1.198, 12.488], [6.469, 3.357, 19.11], [3.691, 5.433, 17.102], [0.377, 5.531, 13.671], [0.582, 8.426, 17.77], [5.804, 3.157, 15.469], [7.115, 6.701, 15.496], [9.417, 2.482, 15.734], [6.809, 8.069, 17.693], [9.982, 3.385, 14.578], [2.94, 6.23, 13.844], [1.52, 6.622, 13.72], [7.749, 8.662, 18.727], [8.75, 9.721, 18.273], [1.244, 3.482, 12.538], [8.485, 6.745, 13.088], [5.451, 7.489, 14.582], [10.138, 1.132, 15.671], [9.386, 6.193, 16.536], [9.809, 9.497, 20.792], [1.363, 3.424, 19.653], [8.468, 4.545, 18.859], [4.53, 6.382, 16.201], [4.512, 0.041, 18.653], [5.465, 1.64, 16.625], [1.219, 7.385, 12.382], [8.95, 7.94, 14.311], [7.954, 0.559, 11.825]]}, "structure_after_r2SCAN": {"cell_angstrom": [10.5, 10.5, 30.0], "elements": "Si Si Si O O O O O Si O O O O O O O O O Si O Si O O O Si O O O O O Si O Si O O Si Si O Si Si Si O O O Si O O O Si O O Si O Si Si O O O O O O O O Si O O O Si Si O Si Si Hf O O Hf Hf O Hf O O O O O O Hf O Hf O Hf Hf O O Hf Hf O O O O Hf O O Hf O O O O Hf Hf Hf O Hf O O O O O Hf O O O O O Hf O Hf Hf O Hf O O O Hf O Hf O O O O O Hf O O O O O O U P O O U O P O O O P P O O O U O O O O O O O O O U O", "tags": "101000110010010110110100101010110101100011110110011011010001100101011000122122212221121222221212122211121121112211112121112121221111222221211121111111111111111111111111111111", "positions_angstrom": [[5.051, 8.042, 11.2], [5.356, 6.507, 5.735], [5.505, 1.672, 9.03], [4.18, 5.397, 5.574], [1.628, 4.806, 5.502], [1.114, 8.47, 7.669], [4.702, 2.651, 9.991], [4.302, 9.45, 15.312], [8.049, 5.33, 5.946], [6.78, 2.412, 8.399], [9.428, 9.216, 12.456], [6.089, 2.103, 5.882], [2.906, 4.525, 7.798], [0.156, 1.427, 18.479], [0.042, 10.028, 5.87], [2.85, 1.369, 12.175], [4.497, 3.596, 12.28], [6.75, 5.894, 5.141], [3.106, 5.569, 9.086], [5.814, 9.348, 11.738], [1.043, 8.726, 6.076], [5.547, 7.84, 9.658], [2.514, 9.02, 5.517], [9.442, 9.755, 8.203], [10.43, 1.668, 9.424], [4.476, 9.098, 7.421], [3.439, 8.229, 11.036], [7.927, 3.803, 6.455], [6.831, 9.905, 19.416], [8.487, 1.21, 6.652], [8.483, 3.936, 10.55], [1.252, 2.141, 10.231], [0.017, 8.71, 8.826], [6.848, 3.956, 10.86], [3.513, 2.834, 5.861], [1.373, 1.936, 11.85], [9.473, 0.154, 11.783], [0.571, 7.324, 5.416], [4.574, 1.642, 6.234], [4.758, 7.742, 8.255], [4.166, 2.065, 12.81], [9.959, 0.312, 10.224], [6.083, 0.468, 9.9], [5.514, 1.271, 12.443], [0.358, 5.767, 5.855], [9.179, 2.668, 9.76], [1.066, 8.775, 10.074], [5.62, 6.753, 7.317], [9.351, 6.058, 8.381], [1.942, 6.086, 10.172], [8.795, 5.107, 9.521], [4.083, 9.208, 5.84], [4.397, 5.14, 10.028], [10.516, 4.238, 13.03], [9.804, 0.37, 7.074], [9.632, 7.42, 9.164], [4.896, 7.964, 5.115], [0.142, 5.61, 7.476], [4.504, 1.344, 7.839], [0.709, 7.682, 14.704], [5.324, 7.037, 12.432], [0.369, 1.413, 7.778], [4.37, 0.25, 5.416], [5.186, 3.938, 10.828], [9.456, 5.36, 5.12], [9.324, 4.182, 11.937], [3.315, 7.041, 8.421], [1.962, 7.641, 10.787], [6.386, 0.314, 11.488], [8.207, 6.273, 7.267], [3.06, 4.377, 6.174], [7.349, 2.369, 6.863], [7.324, 6.467, 17.248], [9.644, 5.904, 24.53], [6.148, 8.711, 24.585], [4.321, 10.966, 20.191], [0.898, 9.862, 24.154], [9.646, 0.654, 24.531], [7.895, 4.611, 24.159], [2.075, 5.89, 16.398], [0.896, 8.392, 22.764], [0.894, 5.868, 22.572], [2.645, 5.904, 24.525], [9.528, 4.693, 20.644], [4.437, 3.337, 19.35], [2.646, 2.028, 23.055], [9.749, 7.164, 20.948], [7.898, 9.861, 24.158], [6.143, 3.461, 24.586], [6.145, 2.025, 23.061], [0.895, 4.612, 24.154], [7.894, 3.14, 22.772], [6.607, 4.604, 16.798], [2.647, 7.278, 23.056], [7.929, 0.872, 20.434], [4.404, 0.617, 22.573], [4.299, 8.998, 20.049], [2.647, 8.714, 24.581], [4.401, 5.868, 22.574], [4.396, 4.612, 24.156], [3.385, 6.238, 18.49], [0.479, 6.594, 18.758], [0.848, 0.871, 20.397], [7.897, 8.391, 22.77], [7.837, 2.362, 19.007], [4.042, 2.048, 14.442], [7.895, 5.865, 22.575], [0.483, 7.038, 16.824], [7.904, 6.064, 20.456], [0.894, 5.537, 20.482], [4.398, 8.392, 22.767], [9.644, 2.026, 23.058], [2.554, 6.809, 20.92], [7.723, 2.996, 15.033], [1.868, 0.536, 16.228], [6.696, 4.371, 20.681], [7.895, 0.616, 22.576], [-0.009, 10.799, 16.841], [6.145, 5.902, 24.533], [1.533, 9.611, 19.93], [3.974, 4.381, 16.806], [5.979, 6.088, 18.842], [0.894, 0.617, 22.572], [9.684, 3.415, 19.025], [9.649, 8.714, 24.582], [3.791, 0.63, 16.282], [4.4, 9.862, 24.156], [0.894, 3.141, 22.764], [-0.033, 8.515, 19.592], [6.637, 8.959, 14.074], [6.017, 1.517, 20.807], [9.64, 2.039, 20.872], [6.147, 7.276, 23.059], [4.396, 3.142, 22.766], [9.645, 7.277, 23.057], [6.146, 0.652, 24.534], [2.647, 0.654, 24.524], [6.269, 7.201, 21.014], [2.644, 3.464, 24.58], [8.332, 7.898, 18.826], [4.422, 7.1, 20.143], [2.694, 1.521, 20.834], [9.646, 3.464, 24.583], [5.318, 5.036, 14.354], [9.265, 9.451, 15.315], [9.468, 3.584, 16.875], [0.122, 1.104, 12.481], [6.144, 3.77, 18.922], [3.47, 5.807, 17.038], [0.795, 5.608, 13.426], [0.402, 8.878, 17.521], [5.549, 3.557, 15.363], [6.876, 6.857, 15.253], [9.161, 2.97, 15.522], [6.639, 8.531, 17.254], [9.98, 3.789, 14.479], [2.988, 6.89, 13.916], [1.53, 6.953, 13.618], [7.563, 9.194, 18.273], [8.563, 10.191, 17.727], [1.286, 3.383, 12.542], [8.575, 6.699, 13.12], [5.198, 7.74, 14.524], [9.687, 1.544, 15.476], [9.157, 6.681, 16.3], [9.494, 10.04, 20.386], [1.091, 3.894, 19.438], [8.232, 5.068, 18.622], [4.425, 6.805, 16.323], [4.064, 0.569, 18.209], [5.472, 2.132, 16.61], [1.258, 7.645, 12.268], [8.762, 8.087, 14.208], [7.923, 0.689, 11.821]]}, "run_times": ["melt and quench of 2 cells with the learned potential PET-MAD, 64 runs (174 atoms): 2,369 to 5,615 s each on 4 vCPUs (AMD EPYC, Intel Xeon).", "r²SCAN relaxation, 128 runs (174 atoms): 483 to 8,116 s each on 16 vCPUs (AMD EPYC, Intel Xeon).", "HSE06 single point, 4 runs (174 atoms): 619 to 844 s each on 16 vCPUs (AMD EPYC)."]}